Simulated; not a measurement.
{"formula": "TaFeGa", "space_group": "P-62m", "property": "magnetocrystalline anisotropy and orbital moments", "method": {"name": "r²SCAN with spin–orbit coupling, in the projected form, by second variation, summed by tetrahedra, without the spins' canting", "program": "dft", "known_error": "On 20 ferromagnetic metals in our tests, given their measured structures and orders, it had the measured easy direction for 16 and the anisotropy constant within a factor of two for 10, but another order can reverse its sign. r²SCAN has no unique form for spins that can tilt. On 60 random magnets with small cells, in the DFT code but with smearing, older PAW data and coarser k-meshes, the spin–orbit part in its multicollinear form, which we trust less, differed from the projected form's by a median of 21%, and had the other sign for 6."}, "notes": ["With so heavy an element, second variation can be a third off a self-consistent result.", "The anisotropy is for 0 K, and includes the dipolar energy. We haven't tested the orbital moments against measurements.", "The remaining notes are on the crystal's structure and ground state.", "r²SCAN puts the magnetic metals Cr, Fe and Co too low in energy beside many of their compounds, so one that has been made can seem unstable, most of all where that element is among its competing phases.", "A non-collinear magnetic order, of which none was calculated, may be lower.", "r²SCAN can give a metal moments that are too large, or that the real one lacks, and can choose the wrong order."], "caution": "The crystal's structure or ground state is in some doubt; see the notes after the results.", "values": {"anisotropy_constant_MJ_per_m3": -1.06, "anisotropy_energy_meV_per_magnetic_atom": -0.28, "easy_plane_at_right_angles_to": "c", "direction_is_clear_of_the_k_point_error": true, "orbital_moments_μB": {"spins along c": {"Ta": -0.016, "Fe1": 0.078, "Fe2": 0.07, "Ga": -0.002}, "spins along [1 −1 0]": {"Ta": -0.007, "Fe1": 0.079, "Fe2": 0.062, "Ga": -0.002}}}, "structure": {"cell": {"a": 6.994, "c": 3.02}, "sites": [["Ta", "3f", 0.3799, 0, 0], ["Fe", "1a", 0, 0, 0], ["Fe", "2d", "1/3", "2/3", 0.5], ["Ga", "3g", 0.7165, 0, 0.5]], "relaxed_in": "r²SCAN", "starting_structure": "a calculated one from the Alexandria database"}, "ground_state": {"method": "r²SCAN", "program": "dft", "energy_above_hull_meV_per_atom": 121, "magnetic_order": "antiferromagnetic"}, "notes_on_the_results": {"notes": ["In the calculated order, spins are opposed in all of the Fe1–Fe1 pairs at 3.02 Å and in all of the Fe2–Fe2 pairs at 3.02 Å. An element's sites are numbered as they come in the structure. The real crystal's pattern can be another.", "Spin–orbit coupling is added to the collinear state by second variation. In r²SCAN the spin moments within atomic spheres are Ta ±0.10, Fe1 ±1.93, Fe2 ±1.58 μB.", "The spins lie in the plane at right angles to c. Along c they cost 0.283 meV per magnetic atom more, so K = −1.06 MJ/m³, to within about 0.05 from the k-points and how they are summed.", "In meV per magnetic atom, the energy along [1 −1 0] less that along c is made of −0.268 from spin–orbit coupling in second variation with smearing, −0.004 from removing the smearing and −0.012 from the dipolar fields between the atoms (without a sample's shape). Half the change in each element's spin–orbit energy is Ta −0.222, Fe −0.031, Ga +0.003. That splits what two elements cause together equally between them, and would add up to the first part if second order were exact.", "Orbital moments are means over a site's atoms, projected on orthogonalised (Löwdin) atomic orbitals, in second variation, and positive where parallel to the atom's spin.", "The dipolar part is summed over the spin density of the run without spin–orbit coupling. It leaves out each atom's field on itself, taking an atom to be all the points that lie nearest to it. With touching spheres as the atoms, it would be −0.009 meV per magnetic atom, in place of −0.012.", "In its projected form, r²SCAN sees the spin density only along the direction that is being tested, so a tilt of the spins away from that direction has no exchange field. Symmetry lets the spins cant when they lie along some of these directions. The projected form leaves out the energy of that canting, which can exceed the whole anisotropy, and reverse its sign.", "The finest k-mesh has 1,200 points. The directions' energies are summed on it by tetrahedra, which have no smearing but converge more slowly with the k-mesh. The density, the spin and orbital moments and the elements' shares have a Gaussian smearing of 0.1 eV. The PAW data and the cutoff, of 561 eV, are the defaults of the DFT code.", "The remaining notes are on the crystal's structure and ground state.", "In its magnetic order, a distortion shifts atoms by up to 0.05 Å, which is averaged out in the structure that is given."]}, "run_times": {"this_property": ["r²SCAN single point (18 atoms, 150 k-points, spin-polarised): 23 s on 8 vCPUs (Intel Xeon).", "NumPy and SciPy, dipolar sum over the spin density: 4 s on 8 vCPUs (Intel Xeon).", "r²SCAN single point with force-theorem magnetic anisotropy, continued from the converged state (18 atoms, 150 k-points, 1,200-point k-mesh for the non-self-consistent bands, spin-polarised): 7.1 min on 8 vCPUs (Intel Xeon).", "Together these used 61 vCPU-minutes."]}}